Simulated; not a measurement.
{"formula": "CeNi4Cd", "space_group": "F-43m", "property": "magnetic moments under pressure", "method": {"name": "r²SCAN, from cells of slightly less and more volume with the shape and atoms relaxed, at 0 K", "program": "dft", "known_error": "In our tests of r²SCAN on three strongly magnetic metals, the net moment's fall with pressure was within 12% of the measured one in two of them, but three times too small in YFe₂, and in 29 crystals whose d ln m/d ln V was 1 or more, another meta-GGA found no magnetic order in half, and typically differed by a factor of two in the rest."}, "notes": ["The remaining notes are on the crystal's structure and ground state.", "r²SCAN leaves the 4f electron of trivalent Ce at the Fermi level, which can make an insulator a metal. A partly filled 4f shell has several states in r²SCAN, and a calculation can end in one that is up to 0.1 eV per atom above the lowest."], "caution": "The crystal's structure or ground state is in some doubt; see the notes after the results.", "values": {"log_moment_slope_with_log_volume": null, "hydrostatic_bulk_modulus_GPa": 147}, "structure": {"cell": {"a": 7.007}, "sites": [["Ce", "4a", 0, 0, 0], ["Ni", "16e", 0.6238, 0.6238, 0.6238], ["Cd", "4c", 0.25, 0.25, 0.25]], "relaxed_in": "r²SCAN", "starting_structure": "a measured one from the Crystallography Open Database"}, "ground_state": {"method": "r²SCAN", "program": "dft", "energy_above_hull_meV_per_atom": 0, "magnetic_order": "ferrimagnetic", "kind_of_order_is_decided_in_this_method": false}, "notes_on_the_results": {"notes": ["With 2% less and more volume (steps of 0.02 in ln V), and the shape and atoms relaxed, in the same magnetic order, the pressure changes by +3.09 and −2.78 GPa, which is a bulk modulus of 147 GPa.", "The moments are too weak for a slope, at 0.049 μB per atom. From the squeezed cell to the stretched one, the integral of the spin density's size is 0.000, 0.049 and 0.104 μB per atom.", "The remaining notes are on the crystal's structure and ground state.", "DFT often gives a metal weak moments that the real one lacks, so this one's may not be real."]}, "run_times": {"this_property": ["r²SCAN relaxation in a fixed cell, 4 runs (6 atoms, 1,024 k-points, spin-polarised): from 28 s (1 step) to 48 s (3 steps) on 16 vCPUs (AMD EPYC), summing to 2.7 min."]}}